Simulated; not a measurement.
{"formula": "Hf3FeIr2", "space_group": "Cmmm", "property": "Bader charges", "method": {"name": "r²SCAN, with Bader's analysis of the density", "program": "our DFT code", "known_error": "In our tests on over 100 crystals, our DFT code's and VASP's mean charges of an element differed by 0.01 e in the median, and by about 0.3 e at most, in perchlorates, where our DFT code's match a calculation with all the electrons."}, "notes": ["Sites are numbered by element in the order of the structure's list, and are given only where an element's atoms differ by 0.05 e or more.", "A Bader charge is not an oxidation state: in a salt it's usually smaller, and in an alloy it also counts how the atoms share the space.", "Our own script averages the atoms' charges, and gives any maximum of the density on a bond between two like atoms of a non-metal or metalloid to those atoms.", "Electrons between the atoms, as in an electride, count as an atom's unless the density has a maximum there.", "The values leave out spin–orbit coupling.", "The remaining notes are on the crystal's structure and ground state.", "r²SCAN puts the magnetic metals Cr, Fe and Co too low in energy beside many of their compounds, so one that has been made can seem unstable, most of all where that element is among its competing phases.", "r²SCAN can give a metal moments that are too large, or that the real one lacks, and can choose the wrong order."], "values": {"mean_charges_e": {"Hf": 1.6, "Fe": -0.96, "Ir": -1.92}, "charges_of_unlike_sites_e": {"Hf1": 1.66, "Hf2": 1.57, "Ir1": -2.24, "Ir2": -1.64, "Ir3": -1.91}, "mean_basin_volumes_Å3": {"Hf": 13.0, "Fe": 16.5, "Ir": 23.1}}, "structure": {"cell": {"a": 4.563, "b": 13.696, "c": 6.5}, "sites": [["Hf", "4k", 0, 0, 0.2459], ["Hf", "8n", 0, 0.3308, 0.2425], ["Fe", "4i", 0, 0.1648, 0], ["Ir", "2b", 0.5, 0, 0], ["Ir", "2c", 0.5, 0, 0.5], ["Ir", "4j", 0, 0.1653, 0.5]], "relaxed_in": "r²SCAN", "starting_structure": "a calculated one from the Alexandria database"}, "ground_state": {"method": "r²SCAN", "program": "our DFT code", "energy_above_hull_meV_per_atom": 49, "magnetic_order": "ferromagnetic"}, "run_times": {"this_property": ["Our DFT code, r²SCAN single point with Bader charges (12 atoms, 432 k-points, spin-polarised): 2.1 min on 16 vCPUs (Intel Xeon)."]}}